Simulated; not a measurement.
{"formula": "Sc4RhZn", "space_group": "F-43m", "property": "magnetic ground state among collinear orders", "method": {"name": "r²SCAN", "program": "dft", "known_error": "On metals with no moment on V to Ni or in an f shell in our tests, it told rightly whether a magnet has a net moment or is an antiferromagnet in 4 of 7, gave moments to 7 of 18 that have no magnetic order, and made weak magnets' moments several times too large. Its competing phases and elements may have used any of our builds. Put on one zero, their energies agreed within 0.13 meV per atom in nine of ten, but about one magnetic run in fifty ended in another state."}, "structure": {"cell": {"a": 12.462}, "sites": [["Sc", "16e", 0.1105, 0.1105, 0.1105], ["Sc", "24f", 0.3144, 0, 0], ["Sc", "24g", 0.5603, 0.25, 0.25], ["Rh", "16e", 0.8983, 0.8983, 0.8983], ["Zn", "16e", 0.3308, 0.3308, 0.3308]], "relaxed_in": "r²SCAN", "starting_structure": "a calculated one from the Alexandria database"}, "values": {"magnetic_order": "none", "kind_of_order_is_decided_in_this_method": true, "net_moment_μB_per_formula_unit": 0.0}, "ground_state": {"method": "r²SCAN", "program": "dft", "energy_above_hull_meV_per_atom": 12}, "notes_on_the_results": {"notes": ["No lower state came from starting with parallel or opposed spins."]}}